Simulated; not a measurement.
{"formula": "PuHfCl6", "space_group": "C2/m", "property": "plasma frequency and Fermi velocity", "method": {"name": "r²SCAN+rVV10", "program": "The DFT code and BoltzTraP2 26.3.1", "known_error": "In our tests on 28 metals, its plasma frequencies missed the measured ones by 13% in the median and were mostly too high, most of all in the magnets Fe and FeSn, at 1.7 and 2.6 times the measured."}, "notes": ["BoltzTraP2 interpolated the bands from 5482 irreducible k-points. The sums over the Fermi surface are at 300 K, without spin–orbit coupling. The plasma frequency is Drude's, unscreened. All electrons are taken to have one mean free path λ, which isn't calculated. Correlations that make electrons heavier are left out.", "In reality an actinide's 5f bands are much changed by spin–orbit coupling and by correlation, which are left out, so these figures are only a rough guide wherever those bands reach the Fermi level.", "These are the figures of the magnetic order that is given, and can change much with that order.", "The remaining notes are on the crystal's structure and ground state.", "A partly filled 5f shell has several states in r²SCAN, and a calculation can end in one that is up to 0.1 eV per atom above the lowest, with another gap and another ranking of the magnetic orders. In our tests, r²SCAN's volumes for metals with moments on plutonium ran from 6% too small to 10% too large.", "The ground state's moments on plutonium are the spins alone, without the orbital moments that spin–orbit coupling brings. The real moments on plutonium, and their order, may be quite different, and in many such metals they vanish.", "DFT can miss strong correlation in the 5f bands of plutonium, so the real states at the Fermi level may be quite different.", "Without a U, r²SCAN+rVV10 can turn an insulating oxide or halide with moments into a metal.", "r²SCAN+rVV10 can give a metal moments that are too large, or that the real one lacks, and can choose the wrong order."], "caution": "Some of these results are doubtful; see the notes after them.", "structure": {"cell": {"a": 6.635, "b": 10.734, "c": 6.429, "beta": 106.89}, "sites": [["Pu", "2a", 0, 0, 0], ["Hf", "2d", 0, 0.5, 0.5], ["Cl", "4i", 0.2461, 0, 0.712], ["Cl", "8j", 0.206, 0.3356, 0.7417]], "relaxed_in": "r²SCAN+rVV10", "starting_structure": "a calculated one from the Alexandria database"}, "values": {"plasma_frequency_eV": 0.66, "rms_fermi_velocity_1e5_m_per_s": 1.61, "resistivity_times_mean_free_path_1e-16_ohm_m2": 206, "lowest_plasma_frequency_eV": 0.27, "highest_plasma_frequency_eV": 1.06, "resistivity_times_mean_free_path_along_best_axis_1e-16_ohm_m2": 81.2, "resistivity_times_mean_free_path_along_worst_axis_1e-16_ohm_m2": null, "spin_polarisation_of_current_percent": 100}, "ground_state": {"method": "r²SCAN+rVV10", "program": "dft", "energy_above_hull_meV_per_atom": 66, "magnetic_order": "ferromagnetic", "kind_of_order_is_decided_in_this_method": false}, "notes_on_the_results": {"notes": ["The plasma frequency is 1.06 eV at 6° from [101], 0.28 at 8° from [10−1] and 0.27 along b, with a root mean square of 0.66.", "The resistivity times λ is 81.2 × 10⁻¹⁶ Ω m² at 6° from [101], 710 at 8° from [10−1] and 1200 along b, with a harmonic mean of 206. A product of over 999 isn't given as a value, since it is only rough, and the k-mesh's noise can make it far too low.", "The mean plasma frequency is 0.66 eV for the majority spin and 0.00 eV for the minority spin, which add in squares. In these sums the two spins have 0.17 and 0.00 states per eV and atom. With one relaxation time, the current's spin polarisation is 100%, in favour of the majority spin.", "Its free electrons move almost only along one direction. Such a metal often opens a gap by a Peierls distortion, which needs a larger cell or less symmetry than the relaxation allows.", "In this method it has few carriers, whose number rests on a slight overlap of the bands, so these figures are only rough.", "The remaining notes are on the crystal's structure and ground state.", "The magnetic order is undecided, since the lowest states are too close to rank with confidence."]}, "run_times": {"this_property": ["r²SCAN+rVV10 single point with band energies, 14 runs (8 atoms, 480 k-points, spin-polarised): from 63 s (bands at 320 k-points) to 4.5 min (bands at 1,096 k-points) on 16 vCPUs (Intel Xeon), summing to 33 min.", "BoltzTraP2, band interpolation and Boltzmann transport, 4 runs (8 atoms, 5 bands): from 2 s (110 irreducible k-points) to 17 s (2,112 irreducible k-points) on 4 vCPUs (Intel Xeon), summing to 25 s.", "BoltzTraP2, band interpolation and Boltzmann transport (8 atoms, 5 bands, 5,482 irreducible k-points): 67 s on 32 vCPUs (Intel Xeon).", "Together these used 9.3 vCPU-hours."]}}